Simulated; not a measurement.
{"formula": "Li14Mn2Se9", "space_group": "P-3", "property": "magnetic ground state among collinear orders", "method": {"name": "r²SCAN", "program": "dft", "known_error": "On insulators without a U in our tests, it told rightly whether a magnet has a net moment or is an antiferromagnet in 124 of 135, missed measured ordered moments by 0.4 μB on average, and gave an order to 9 of 22 that really have none. Its competing phases and elements may have used any of our builds. Put on one zero, their energies agreed within 0.13 meV per atom in nine of ten, but about one magnetic run in fifty ended in another state."}, "notes": ["The moments are spins alone, and a site's is that within a sphere whose radius is about 0.4 of its atom's shortest bond.", "A label such as Se2 counts that element's sites, in the structure's order."], "caution": "Some of these results are doubtful; see the notes after them.", "structure": {"cell": {"a": 7.396, "c": 10.37}, "sites": [["Li", "2c", 0, 0, 0.2503], ["Li", "6g", 0.0179, 0.3442, 0.0884], ["Li", "6g", 0.0332, 0.6745, 0.4109], ["Mn", "2d", "1/3", "2/3", 0.7453], ["Se", "1a", 0, 0, 0], ["Se", "2d", "1/3", "2/3", 0.9882], ["Se", "6g", 0.0236, 0.6867, 0.6621]], "relaxed_in": "r²SCAN", "starting_structure": "a calculated one from the Alexandria database"}, "values": {"magnetic_order": "antiferromagnetic", "kind_of_order_is_decided_in_this_method": true, "net_moment_μB_per_formula_unit": 0.0, "site_moments_μB": {"Mn": [4.23, -4.23], "Se2": [0.03, -0.03], "Se3": [0.03, -0.03]}, "list_of_orders": [{"order": "the ground state's order (spins opposed in 2/3 of the Mn–Mn pairs at 6.64 Å and 1/3 at 6.79 Å)", "energy_meV_per_magnetic_atom": -1.8}, {"order": "spins opposed in 2/3 of the Mn–Mn pairs at 6.64 Å and 2/3 at 6.79 Å", "energy_meV_per_magnetic_atom": -1.7}, {"order": "spins opposed in all of the Mn–Mn pairs at 6.64 Å and none at 6.79 Å", "energy_meV_per_magnetic_atom": -1.5}, {"order": "spins opposed in 1/3 of the Mn–Mn pairs at 6.64 Å and 1/3 at 6.79 Å", "energy_meV_per_magnetic_atom": -1.4}, {"order": "parallel spins", "energy_meV_per_magnetic_atom": 0}]}, "ground_state": {"method": "r²SCAN", "program": "dft", "energy_above_hull_meV_per_atom": 11}, "notes_on_the_results": {"notes": ["By their coarse meshes of k-points, the list's energies can be several meV off.", "Spins are opposed in 2/3 of the Mn–Mn pairs at 6.64 Å and in 1/3 at 6.79 Å. The spins form (011) layers 1.0 to 4.5 Å apart, two up and two down. With its spins parallel, the net moment is 10.00 μB per formula unit, which counts the spin outside the spheres too.", "This is the lowest state found from eight collinear starts. The list's distances and energies, per Mn, are from rougher runs with fewer k-points, on the structure relaxed from parallel spins. With the full k-points, and relaxed only where that promised a gain, this state lies 1.7 meV per Mn below parallel spins. Relaxing this order promised next to no gain, so its structure is the one to which the parallel start relaxed. The list leaves out further states, from −1.3 up.", "Without a U, the gap in r²SCAN of a compound with moments on an open d shell can be several times too narrow."]}}